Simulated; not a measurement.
{"material": "amorphous SiO₂/largely crystalline HfO₂ with an oxide layer of 75% Sn and 25% Y", "family": "dipole layers between amorphous silica and largely crystalline hafnia", "design": {"dopant": "Sn", "codopant": "Y", "share": 25}, "added_cations_1e14_per_cm2": {"Sn": 5.44, "Y": 1.81}, "method": "Learned potentials made this structure. NEP89 quenched the two films, and PET-MAD relaxed them, and then, with every mass set to 25 u, melted the middle of the stack at 5000 K, held it at 3200 K for 4.5 ps, cooled it to 1400 K in 9 ps and then to 100 K, and relaxed it. r²SCAN at 500 eV (PAW, Γ point, dipole correction) then relaxed it for up to 12 steps, towards 0.12 eV/Å. Atoms tagged 0 stayed where the potentials put them, and those tagged 2 moved as one body. The undoped stacks' and crystalline oxides' values were calculated beforehand in the DFT code, with the same PAW files. A threshold shift is the vacuum step of a blank, which is the same stack with a layer of HfO₂, less this stack's.", "check_against_measurements": "This method missed its check: for six elements, differences between mean shifts were 0.32 V off, where 0.25 was allowed and predicting no change gives 0.44. That supports a large change's direction, and not its size. The other quantities are unchecked. No measured shift was compared for Sn. Measured with Y alone, in other stacks: −0.14 V for 0.1 nm of its oxide, and −0.22 V for 0.7 nm (Zheng et al., IEEE Transactions on Electron Devices, 2022).", "limits": "There is no silicon channel, gate metal or fixed charge, and the layer was put at the interface by hand. The potentials have no explicit long-range electrostatics. PET-MAD's energies favour large dipoles more than r²SCAN's do, so it probably exaggerates differences between layers. The slab's free faces can set its gap. The melt's height is fixed by an assumed volume for each oxide, which the added thickness mostly repeats.", "note": "This is one small glass. Its step scatters from glass to glass by 0.6 to 1.2 V, depending on the layer, so only the mean of many is a prediction. A state's shares are as the DFT code divides it among the atoms, and another division would give other shares.", "zero_of_the_shifts": "The blank only adds HfO₂ to HfO₂, which should shift nothing, yet its vacuum step lies 0.26 ± 0.05 V from that of the stack with no layer, for an unknown cause. So the zero of these shifts is unsure by about that much, and those from the blank were mostly more negative than the measured ones. This layer's mean shift is negative from the blank and positive from the stack with no layer, so the calculation doesn't show which way it moves a threshold.", "threshold_shift_of_all_cells_V": {"mean": -0.056, "standard_error": 0.067, "cells": 123, "mean_from_the_stack_with_no_layer": 0.187}, "r2SCAN": {"vacuum_step_hafnia_less_silica_eV": -2.548, "slab_gap_eV": 2.582, "highest_filled_state_shares": {"Si": 0.03, "O": 0.95, "Hf": 0.01, "Sn": 0.0, "Y": 0.0}, "lowest_empty_state_shares": {"Si": 0.0, "O": 0.57, "Hf": 0.1, "Sn": 0.32, "Y": 0.01}, "threshold_shift_V": 1.152, "largest_force_left_eV_per_angstrom": 0.091, "dopants": {"Sn": {"effective_coordination_number": 5.27, "oxygen_bond_angstrom": 2.049, "share_of_its_oxygens_on_Si": 0.04, "share_of_its_oxygens_on_Hf": 0.89}, "Y": {"effective_coordination_number": 5.0, "oxygen_bond_angstrom": 2.282, "share_of_its_oxygens_on_Si": 0.38, "share_of_its_oxygens_on_Hf": 0.62}}, "Si_O_Si_bridges": 44, "oxygens_on_one_Si": 8, "O_O_bonds": 0}, "structure_from_the_learned_potentials": {"cell_angstrom": [10.5, 10.5, 29.0], "elements": "Si O O Si O O O O O O O O O O Si O O O O Si O Si O Si O O O Si O O Si O Si Si O O O O O Si O O Si Si Si Si Si O O O O O O Si Si O O O Si Si Si Si O O O O O O Si Si O O O O Hf O O Hf Hf O O Hf O O O O O Hf Hf O O Hf Hf O O Hf O O O O O Hf O O O Hf Hf Hf O O Hf O O O Hf O O O O O O O O Hf O Hf Hf Hf Hf O O O O O O O O Hf Hf Hf Hf O O O O Sn Sn O O Sn O Sn O Sn O O O Y O O O O O O O Y Sn", "tags": "10011111001101001000000010101101100110010001010000011001001111001111100122122122222111111222112121112121222112121222112211221121211122121222111111111111111111111111111", "positions_angstrom": [[5.472, 5.299, 9.826], [6.033, 1.217, 6.19], [3.886, 8.082, 8.506], [2.992, 3.491, 10.876], [1.203, 1.382, 11.619], [3.228, 9.446, 15.252], [10.222, 0.372, 9.668], [6.879, 4.659, 10.38], [4.447, 2.524, 7.917], [1.002, 2.716, 5.153], [3.219, 2.842, 12.338], [8.199, 3.14, 12.195], [8.086, 0.843, 7.876], [1.382, 7.93, 9.557], [3.244, 1.565, 8.446], [6.092, 9.52, 7.722], [1.628, 4.371, 11.062], [9.304, 9.105, 7.925], [6.905, 5.936, 5.919], [1.547, 9.244, 5.757], [5.449, 5.414, 8.169], [9.769, 4.477, 8.386], [0.288, 3.91, 7.286], [2.596, 6.413, 5.88], [8.295, 8.43, 12.367], [10.462, 9.365, 5.478], [7.876, 9.898, 10.163], [6.982, 0.121, 6.892], [5.171, 8.299, 12.812], [4.21, 4.41, 10.336], [2.14, 1.703, 5.768], [0.732, 6.768, 11.742], [4.728, 8.041, 11.297], [4.805, 9.402, 8.693], [7.857, 9.764, 5.824], [9.03, 3.526, 9.507], [3.113, 7.857, 11.438], [8.753, 5.523, 7.696], [1.642, 5.239, 5.282], [2.463, 1.413, 12.673], [5.622, 3.816, 6.017], [9.032, 7.354, 5.861], [8.516, 5.862, 6.132], [8.078, 3.331, 13.846], [4.952, 2.414, 6.366], [0.109, 0.277, 11.268], [9.152, 8.893, 6.29], [4.192, 6.049, 5.861], [2.104, 0.169, 5.216], [2.278, 7.878, 5.175], [9.487, 4.816, 5.271], [2.832, 2.239, 9.834], [9.247, 0.376, 12.12], [5.515, 5.344, 6.533], [2.284, 7.912, 8.257], [5.114, 9.295, 10.284], [2.138, 6.531, 7.435], [2.01, 1.713, 7.404], [8.867, 10.318, 8.949], [1.568, 8.048, 11.149], [0.418, 5.413, 10.878], [8.302, 4.082, 10.896], [3.814, 0.082, 8.284], [1.738, 9.137, 7.361], [0.184, 5.487, 9.298], [1.744, 1.317, 14.089], [5.362, 6.727, 10.57], [0.837, 9.361, 11.658], [7.932, 9.909, 11.844], [0.465, 4.179, 5.696], [3.65, 2.209, 5.419], [6.631, 0.024, 12.572], [7.338, 10.108, 23.78], [2.09, 3.096, 23.798], [7.659, 8.423, 19.697], [2.09, 10.101, 23.786], [4.533, 6.593, 23.847], [2.211, 8.415, 19.661], [5.962, 3.097, 22.306], [9.777, 3.1, 23.844], [7.337, 3.104, 23.774], [0.717, 10.102, 22.314], [9.779, 6.604, 23.838], [7.027, 3.438, 16.729], [9.103, 8.346, 17.943], [8.68, 6.682, 19.773], [3.368, 3.009, 19.42], [4.753, 10.106, 18.594], [8.148, 4.607, 19.838], [2.09, 6.604, 23.796], [4.533, 3.091, 23.842], [0.719, 3.103, 22.323], [1.859, 4.61, 19.671], [10.108, 4.757, 19.368], [10.102, 4.851, 22.028], [5.025, 10.094, 13.69], [2.126, 8.349, 21.834], [5.911, 1.387, 18.113], [6.167, 10.162, 20.158], [1.016, 2.951, 20.302], [7.374, 8.351, 21.829], [10.213, 6.503, 18.295], [10.1, 8.353, 22.022], [1.243, 6.62, 20.145], [2.129, 4.854, 21.841], [8.632, 8.352, 23.411], [3.382, 1.344, 23.419], [7.313, 5.384, 16.064], [3.808, 5.257, 18.521], [7.376, 4.859, 21.825], [2.144, 1.337, 19.563], [4.533, 10.094, 23.844], [8.664, 0.294, 16.857], [9.779, 10.102, 23.837], [8.629, 1.352, 23.408], [7.373, 1.352, 21.822], [7.838, 7.418, 15.387], [4.467, 3.375, 16.642], [10.101, 1.355, 22.024], [4.846, 1.345, 22.023], [0.892, 9.944, 19.888], [6.287, 10.27, 15.524], [4.851, 4.848, 22.031], [3.382, 8.343, 23.42], [6.292, 3.038, 20.221], [5.18, 3.52, 18.494], [8.629, 4.851, 23.411], [2.448, 0.933, 15.86], [5.963, 10.097, 22.312], [0.596, 1.481, 18.192], [6.435, 8.663, 17.986], [2.646, 6.334, 15.645], [2.126, 1.356, 21.834], [4.849, 8.345, 22.029], [9.107, 5.406, 17.0], [7.339, 6.603, 23.79], [6.589, 5.082, 18.629], [0.72, 6.602, 22.319], [5.968, 6.598, 22.317], [3.385, 4.845, 23.424], [2.848, 4.634, 16.518], [3.281, 0.752, 17.839], [3.874, 8.22, 18.475], [8.698, 10.258, 19.622], [0.169, 7.628, 14.813], [1.783, 8.162, 15.748], [7.707, 9.116, 16.341], [9.403, 5.185, 11.513], [6.016, 7.108, 20.146], [7.42, 1.321, 19.668], [3.585, 0.262, 12.513], [10.189, 10.179, 18.036], [3.424, 10.158, 20.081], [6.011, 1.894, 15.882], [9.291, 3.051, 14.876], [0.991, 10.006, 16.457], [1.296, 5.04, 17.75], [10.033, 3.161, 16.921], [1.732, 2.994, 16.188], [6.732, 2.496, 14.159], [4.325, 1.235, 15.05], [7.789, 4.996, 14.127], [5.566, 6.234, 16.474], [8.608, 2.774, 19.046], [1.248, 7.879, 17.908], [9.156, 6.949, 13.522], [5.245, 6.737, 18.33]]}, "structure_after_r2SCAN": {"cell_angstrom": [10.5, 10.5, 29.0], "elements": "Si O O Si O O O O O O O O O O Si O O O O Si O Si O Si O O O Si O O Si O Si Si O O O O O Si O O Si Si Si Si Si O O O O O O Si Si O O O Si Si Si Si O O O O O O Si Si O O O O Hf O O Hf Hf O O Hf O O O O O Hf Hf O O Hf Hf O O Hf O O O O O Hf O O O Hf Hf Hf O O Hf O O O Hf O O O O O O O O Hf O Hf Hf Hf Hf O O O O O O O O Hf Hf Hf Hf O O O O Sn Sn O O Sn O Sn O Sn O O O Y O O O O O O O Y Sn", "tags": "10011111001101001000000010101101100110010001010000011001001111001111100122122122222111111222112121112121222112121222112211221121211122121222111111111111111111111111111", "positions_angstrom": [[5.509, 5.262, 9.805], [6.033, 1.217, 6.19], [3.886, 8.082, 8.506], [3.026, 3.482, 10.862], [1.212, 1.367, 11.523], [3.468, 9.43, 15.01], [10.228, 0.34, 9.656], [6.907, 4.597, 10.365], [4.447, 2.524, 7.917], [1.002, 2.716, 5.153], [3.241, 2.789, 12.305], [8.378, 3.017, 12.056], [8.086, 0.843, 7.876], [1.361, 7.918, 9.545], [3.244, 1.565, 8.446], [6.092, 9.52, 7.722], [1.669, 4.37, 11.062], [9.304, 9.105, 7.925], [6.905, 5.936, 5.919], [1.547, 9.244, 5.757], [5.449, 5.414, 8.169], [9.769, 4.477, 8.386], [0.288, 3.91, 7.286], [2.596, 6.413, 5.88], [8.367, 8.361, 12.284], [10.462, 9.365, 5.478], [7.883, 9.887, 10.146], [6.982, 0.121, 6.892], [5.19, 8.202, 12.763], [4.25, 4.394, 10.348], [2.14, 1.703, 5.768], [0.75, 6.742, 11.726], [4.758, 7.978, 11.245], [4.805, 9.402, 8.693], [7.857, 9.764, 5.824], [9.059, 3.48, 9.455], [3.14, 7.77, 11.383], [8.753, 5.523, 7.696], [1.642, 5.239, 5.282], [2.502, 1.332, 12.53], [5.622, 3.816, 6.017], [9.032, 7.354, 5.861], [8.516, 5.862, 6.132], [8.334, 3.221, 13.694], [4.952, 2.414, 6.366], [0.131, 0.235, 11.24], [9.152, 8.893, 6.29], [4.192, 6.049, 5.861], [2.104, 0.169, 5.216], [2.278, 7.878, 5.175], [9.487, 4.816, 5.271], [2.846, 2.24, 9.831], [9.291, 0.306, 12.128], [5.515, 5.344, 6.533], [2.284, 7.912, 8.257], [5.136, 9.26, 10.276], [2.138, 6.531, 7.435], [2.01, 1.713, 7.404], [8.868, 10.314, 8.931], [1.6, 8.021, 11.121], [0.456, 5.386, 10.845], [8.346, 4.035, 10.826], [3.814, 0.082, 8.284], [1.738, 9.137, 7.361], [0.205, 5.477, 9.281], [1.785, 1.127, 13.939], [5.432, 6.69, 10.535], [0.893, 9.337, 11.662], [7.979, 9.853, 11.806], [0.465, 4.179, 5.696], [3.65, 2.209, 5.419], [6.697, -0.073, 12.575], [7.779, 10.106, 23.386], [2.531, 3.095, 23.403], [8.09, 8.393, 19.334], [2.532, 10.1, 23.391], [4.975, 6.592, 23.452], [2.58, 8.424, 19.271], [6.404, 3.095, 21.912], [10.219, 3.099, 23.449], [7.779, 3.102, 23.379], [1.159, 10.1, 21.919], [10.22, 6.602, 23.443], [7.164, 3.411, 16.5], [9.486, 8.352, 17.62], [9.121, 6.66, 19.433], [3.793, 2.974, 19.09], [5.159, 10.071, 18.22], [8.583, 4.61, 19.435], [2.531, 6.602, 23.402], [4.975, 3.09, 23.447], [1.161, 3.102, 21.928], [2.283, 4.614, 19.29], [10.542, 4.734, 18.949], [10.544, 4.85, 21.634], [5.0, 10.019, 13.573], [2.567, 8.348, 21.44], [6.243, 1.387, 17.839], [6.598, 10.138, 19.771], [1.426, 2.932, 19.901], [7.816, 8.35, 21.434], [10.596, 6.51, 17.892], [10.542, 8.351, 21.628], [1.645, 6.621, 19.775], [2.57, 4.852, 21.446], [9.074, 8.35, 23.016], [3.823, 1.343, 23.025], [7.534, 5.335, 15.867], [4.189, 5.258, 18.305], [7.817, 4.858, 21.43], [2.586, 1.332, 19.19], [4.974, 10.092, 23.45], [8.905, 0.264, 16.526], [10.22, 10.1, 23.442], [9.07, 1.35, 23.014], [7.814, 1.351, 21.428], [7.975, 7.35, 15.188], [4.689, 3.276, 16.386], [10.543, 1.353, 21.63], [5.288, 1.343, 21.628], [1.286, 9.981, 19.498], [6.316, 10.199, 15.52], [5.293, 4.846, 21.637], [3.823, 8.342, 23.025], [6.759, 3.091, 19.824], [5.583, 3.572, 18.128], [9.071, 4.85, 23.017], [2.608, 1.031, 15.678], [6.405, 10.096, 21.917], [1.093, 1.488, 17.664], [6.808, 8.537, 17.671], [2.912, 6.38, 15.168], [2.567, 1.355, 21.44], [5.291, 8.344, 21.634], [9.413, 5.385, 16.69], [7.781, 6.601, 23.396], [7.048, 5.167, 18.207], [1.162, 6.601, 21.925], [6.41, 6.596, 21.922], [3.826, 4.843, 23.03], [3.256, 4.74, 16.096], [3.675, 0.7, 17.491], [4.246, 8.199, 18.13], [9.102, 10.28, 19.259], [0.298, 7.568, 14.702], [2.011, 8.16, 15.402], [7.951, 9.116, 16.001], [9.43, 5.159, 11.46], [6.441, 7.07, 19.804], [7.812, 1.331, 19.262], [3.624, 0.19, 12.31], [10.497, 10.226, 17.667], [3.839, 10.148, 19.717], [6.144, 1.837, 15.645], [9.604, 3.019, 14.662], [1.238, 9.97, 16.127], [1.731, 5.094, 17.365], [10.493, 3.284, 16.61], [2.093, 3.131, 15.746], [7.056, 2.306, 14.012], [4.454, 1.276, 14.749], [7.971, 4.865, 13.965], [5.646, 6.007, 16.181], [9.038, 2.754, 18.642], [1.65, 7.859, 17.535], [9.312, 6.873, 13.334], [5.595, 6.735, 18.018]]}, "run_times": ["melt and quench of 2 cells with the learned potential PET-MAD, 64 runs (167 atoms): 2,192 to 5,399 s each on 4 vCPUs (AMD EPYC, Intel Xeon).", "r²SCAN relaxation, 127 runs (167 atoms): 117 to 1,279 s each on 16 vCPUs (AMD EPYC, Intel Xeon).", "HSE06 single point, 4 runs (167 atoms): 496 to 995 s each on 16 vCPUs (AMD EPYC, Intel Xeon)."]}